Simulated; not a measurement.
{"formula": "BaRu2Ga9", "space_group": "P6/mmm", "property": "Bader charges", "method": {"name": "r²SCAN, with Bader's analysis of the density", "program": "our DFT code", "known_error": "In our tests on over 100 crystals, our DFT code's and VASP's mean charges of an element differed by 0.01 e in the median, and by about 0.3 e at most, in perchlorates, where our DFT code's match a calculation with all the electrons."}, "notes": ["Sites are numbered by element in the order of the structure's list, and are given only where an element's atoms differ by 0.05 e or more.", "A Bader charge is not an oxidation state: in a salt it's usually smaller, and in an alloy it also counts how the atoms share the space.", "Our own script averages the atoms' charges, and gives any maximum of the density on a bond between two like atoms of a non-metal or metalloid to those atoms.", "Electrons between the atoms, as in an electride, count as an atom's unless the density has a maximum there."], "structure": {"cell": {"a": 8.189, "c": 3.917}, "sites": [["Ba", "1a", 0, 0, 0], ["Ru", "2c", "1/3", "2/3", 0], ["Ga", "3f", 0.5, 0, 0], ["Ga", "6m", 0.2074, 0.4148, 0.5]], "relaxed_in": "r²SCAN", "starting_structure": "a calculated one from the Alexandria database"}, "values": {"mean_charges_e": {"Ba": 1.27, "Ru": -0.97, "Ga": 0.07}, "charges_of_unlike_sites_e": {"Ga1": 0.27, "Ga2": -0.02}, "mean_basin_volumes_Å3": {"Ba": 27.2, "Ru": 18.6, "Ga": 18.1}}, "ground_state": {"method": "r²SCAN", "program": "our DFT code", "energy_above_hull_meV_per_atom": 65, "magnetic_order": "none"}, "run_times": {"this_property": ["Our DFT code, r²SCAN single point with Bader charges (12 atoms, 468 k-points): 49 s on 4 vCPUs (AMD EPYC)."]}}